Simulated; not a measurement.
{"formula": "La3Pt3Al8", "space_group": "C2/m", "property": "relaxed structure and formation energy", "method": {"name": "r²SCAN", "program": "dft", "known_error": "On alloys and other crystals with few anions or none in our tests, it missed measured formation enthalpies by 0.05 eV per atom and volumes by 1.5% on average. Its competing phases and elements may have used any of our builds. Put on one zero, their energies agreed within 0.13 meV per atom in nine of ten, but about one magnetic run in fifty ended in another state."}, "notes": ["A learned potential took the relaxation's first steps, and DFT finished it. No distortion of lower symmetry was looked for, except any that an order of spins or orbitals brings, so the crystal may be unstable against one.", "The values with spin–orbit coupling rest on a further run, with no atom moved. All the others leave it out.", "The hull is built from a list of measured and predicted phases of these elements, in the same method. Most of those were relaxed by a learned potential and then loosely by DFT, which in a few left the potential's cell as it was.", "In our tests the cohesive energies of 22 transition metals missed by 0.4 eV per atom on average, and a compound carries its elements' errors in proportion.", "The states at the Fermi level are averaged over about 0.1 eV.", "A label such as La1 counts that element's sites, in the structure's order.", "The formation energy is relative to double hcp La, fcc Pt and fcc Al.", "Our list of phases has no other structure of this formula, so none was compared."], "structure": {"cell": {"a": 16.174, "b": 4.522, "c": 9.097, "beta": 123.71}, "sites": [["La", "2a", 0, 0, 0], ["La", "4i", 0.2855, 0, 0.302], ["Pt", "2c", 0, 0, 0.5], ["Pt", "4i", 0.3504, 0, 0.9996], ["Al", "4i", 0.1303, 0, 0.4229], ["Al", "4i", 0.1545, 0, 0.8692], ["Al", "4i", 0.3489, 0, 0.7165], ["Al", "4i", 0.4913, 0, 0.324]], "relaxed_in": "r²SCAN", "before_relaxation": {"source": "a calculated one from the Alexandria database", "space_group": "C2/m", "cell": {"a": 16.188, "b": 4.554, "c": 9.062, "beta": 123.54}, "sites": [["La", "2a", 0, 0, 0], ["La", "4i", 0.2857, 0, 0.3032], ["Pt", "2c", 0, 0, 0.5], ["Pt", "4i", 0.3489, 0, 0.9989], ["Al", "4i", 0.1311, 0, 0.4223], ["Al", "4i", 0.1527, 0, 0.8651], ["Al", "4i", 0.3489, 0, 0.7161], ["Al", "4i", 0.4921, 0, 0.3241]]}}, "values": {"formation_energy_eV_per_atom": -0.86, "energy_above_hull_meV_per_atom": 90, "cohesive_energy_eV_per_atom": 4.97, "band_gap_eV": 0.0, "states_at_fermi_level_per_eV_per_atom": 0.45, "unenhanced_sommerfeld_coefficient_mJ_per_K2_per_mol_of_atoms": 1.05, "density_g_per_cm3": 7.31, "volume_Å3_per_atom": 19.77, "magnetic_order": "none", "formation_energy_with_spin_orbit_eV_per_atom": -0.856, "band_gap_with_spin_orbit_eV": 0.0, "states_at_fermi_level_with_spin_orbit_per_eV_per_atom": 0.44, "dimensions_of_bonding": 3, "is_polar": false, "nearest_neighbours_Å": {"Pt–Al": 2.54, "La–Al": 3.07}, "neighbours": {"La1": "8 Al (2 at 3.20, 4 at 3.28 and 2 at 3.31 Å), 4 Pt at 3.31 Å and 2 La at 3.85 Å [4 more Al at 3.78 Å]", "La2": "11 Al at 3.07 to 3.31 Å, 5 Pt (2 at 3.28, 1 at 3.45 and 2 at 3.67 Å) and 1 La at 3.85 Å", "Pt1": "8 Al (2 at 2.56, 4 at 2.73 and 2 at 2.86 Å) [distorted cube]", "Pt2": "5 Al at 2.54 to 2.70 Å and 5 La (2 at 3.28, 2 at 3.31 and 1 at 3.45 Å)", "Al1": "1 Pt at 2.56 Å, 5 Al (2 at 2.70, 2 at 2.95 and 1 at 3.03 Å) and 4 La (2 at 3.07, 1 at 3.20 and 1 at 3.25 Å)", "Al2": "4 Pt (2 at 2.58, 1 at 2.70 and 1 at 2.86 Å), 2 Al at 3.03 Å and 4 La (2 at 3.19, 1 at 3.28 and 1 at 3.31 Å)", "Al3": "1 Pt at 2.56 Å, 4 Al (2 at 2.70, 1 at 2.81 and 1 at 3.03 Å) and 5 La (2 at 3.08, 2 at 3.28 and 1 at 3.31 Å)", "Al4": "3 Pt (1 at 2.54 and 2 at 2.73 Å), 6 Al at 2.81 to 3.05 Å and 2 La at 3.22 and 3.31 Å"}, "shortest_distances_of_other_pairs_Å": {"Pt–Pt": 3.96}, "lowest_mixture_of_other_formulas": [{"formula": "LaPtAl3", "space_group": "I4mm", "share_of_atoms": 0.714, "formation_energy_eV_per_atom": -0.922, "structure_is_from": "Alexandria"}, {"formula": "LaPtAl2", "space_group": "Cmcm", "share_of_atoms": 0.286, "formation_energy_eV_per_atom": -1.019, "structure_is_by_analogy": true}], "energy_above_that_mixture_meV_per_atom": 90}, "notes_on_the_results": {"notes": ["No lower state came from starting with parallel or opposed spins."]}, "run_times": {"relaxation_and_ground_state": ["The learned potential PET-MAD, first guess at the structure, which DFT may not use (14 atoms): 21 s on 4 vCPUs (AMD EPYC).", "r²SCAN single point, 4 runs (14 atoms): from 14 s (135 k-points, light settings) to 21 s (40 k-points, spin-polarised) on 4 vCPUs (AMD EPYC), summing to 65 s.", "r²SCAN single point, 10 runs: from 7 s (14 atoms, 135 k-points, spin-polarised, light settings) to 27 s (28 atoms, 72 k-points, spin-polarised, light settings) on 16 vCPUs (AMD EPYC), summing to 2.5 min.", "r²SCAN relaxation (14 atoms, 135 k-points, 6 steps): 16 s on 16 vCPUs (AMD EPYC).", "r²SCAN single point with band energies (14 atoms, 144 k-points, bands at 214 k-points): 21 s on 16 vCPUs (AMD EPYC).", "r²SCAN single point with density of states (14 atoms, 108 k-points, 864-point k-mesh for the density of states): 10 s on 16 vCPUs (AMD EPYC).", "r²SCAN+SOC single point with density of states (14 atoms, 108 k-points, 864-point k-mesh for the density of states): 71 s on 16 vCPUs (AMD EPYC).", "Together these used 76 vCPU-minutes."]}}